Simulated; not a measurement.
{"formula": "C22H18CdN8O8", "space_group": "P-1", "property": "refractive index and optical absorption", "method": {"name": "r²SCAN+rVV10 by independent particles, moved to HSE06's gap, without excitons, local fields, phonons or spin–orbit coupling", "program": "dft", "known_error": "In our tests on 54 crystals with direct gaps over 1.2 eV, it missed the refractive index measured below the gap by 3% on average, while Abbe numbers were about a quarter too high, and absorption near the edge was often only half the measured."}, "notes": ["Local fields would lower the index and the absorption most for light polarised perpendicular to its chains.", "The onsets share the error of HSE06's gap. In our tests on 150 semiconductors to which it gave 1 to 4 eV, HSE06 missed the measured gap by 0.3 eV on average, and was up to about 1 eV too narrow in ionic ones.", "Coordinates of k are in the reciprocal axes of the conventional cell.", "The remaining notes are on the crystal's structure and ground state.", "The gap in r²SCAN+rVV10 is typically 20 to 30% too narrow, by our tests."], "caution": "The crystal's structure or ground state is in some doubt; see the notes after the results.", "structure": {"cell": {"a": 7.555, "b": 7.877, "c": 9.797, "alpha": 91.28, "beta": 95.74, "gamma": 109.3}, "sites": [["Cd", "1a", 0, 0, 0], ["C", "2i", 0.0184, 0.3409, 0.2117], ["C", "2i", 0.081, 0.4586, 0.3275], ["C", "2i", 0.1173, 0.1247, 0.3197], ["C", "2i", 0.1692, 0.4073, 0.4417], ["C", "2i", 0.1866, 0.2359, 0.4398], ["C", "2i", 0.2983, 0.8239, 0.1276], ["C", "2i", 0.3102, 0.0315, 0.5777], ["C", "2i", 0.4312, 0.8093, 0.2303], ["C", "2i", 0.4284, 0.1329, 0.1385], ["C", "2i", 0.4371, 0.8697, 0.7556], ["C", "2i", 0.4368, 0.0338, 0.7062], ["O", "2i", 0.1376, 0.2186, 0.8454], ["O", "2i", 0.2667, 0.4571, 0.9849], ["O", "2i", 0.2504, 0.8971, 0.4984], ["O", "2i", 0.3368, 0.4578, 0.7754], ["N", "2i", 0.0387, 0.1787, 0.2079], ["N", "2i", 0.2485, 0.3801, 0.8705], ["N", "2i", 0.2772, 0.1892, 0.5562], ["N", "2i", 0.2937, 0.982, 0.0832], ["H", "2i", 0.0484, 0.6224, 0.8806], ["H", "2i", 0.0645, 0.5902, 0.3279], ["H", "2i", 0.1265, -0.009, 0.314], ["H", "2i", 0.1884, 0.7041, 0.0818], ["H", "2i", 0.2238, 0.4983, 0.5323], ["H", "2i", 0.3092, 0.2815, 0.6382], ["H", "2i", 0.3374, 0.7446, 0.7093], ["H", "2i", 0.4225, 0.6769, 0.2628], ["H", "2i", 0.4238, 0.2598, 0.1007]], "relaxed_in": "r²SCAN+rVV10", "starting_structure": "a measured one from the Crystallography Open Database"}, "values": {"refractive_index_at_long_wavelengths": 1.83, "electronic_permittivity": 3.34, "refractive_index_at_589_nm": 1.89, "refractive_index_at_589_nm_by_polarisation": {"at 31° from a": 1.61, "at 44° from b": 1.96, "at 47° from b": 2.07}, "birefringence_at_long_wavelengths": 0.392, "birefringence_at_589_nm": 0.462, "abbe_number": 18, "onset_of_direct_absorption_at_1_per_μm_eV": 3.77, "onset_above_band_gap_eV": 0.0, "onset_of_direct_absorption_at_10_per_μm_eV": 3.84, "direct_absorption_at_589_nm_per_μm": 0, "efficiency_of_an_ideal_solar_cell_0.5_μm_thick_by_direct_absorption_percent": 0.3}, "ground_state": {"method": "r²SCAN+rVV10", "program": "dft", "energy_above_hull_meV_per_atom": 347, "magnetic_order": "none"}, "notes_on_the_results": {"notes": ["Every transition is moved up by 0.83 eV, which makes the least direct gap 3.77 eV, as in HSE06. That is also its band gap.", "The transition across r²SCAN+rVV10's least direct gap, at the zone-boundary point k = (0.5, 0, −0.5), is weak: its Kane energy 2|p|²/m is 0.31 eV, as a mean over polarisations. The first transition at that point whose mean Kane energy is 1 eV or more lies 0.36 eV higher. But absorption is strong just above that gap, so the transition across the least direct gap doesn't describe the edge.", "Some polarisation reaches 1 per μm at 3.77 eV, and at 4.07 eV all of them do, a spread of 0.30 eV. The first polarisation lies at 48° from c and the last at 37° from a, 84° apart.", "Up to 11 eV, the mean ε₂, smoothed, has peaks of 2.3 at 4.1 eV, 3.4 at 5.6 eV, 4.3 at 6.2 eV and 1.1 at 8.0 eV.", "The remaining notes are on the crystal's structure and ground state.", "The crystal's relaxation moved far from the starting structure.", "Its volume ends 6% smaller than in the measured structure from which it began. The calculation leaves out thermal and zero-point expansion."]}, "run_times": {"this_property": ["HSE06 single point with band energies (57 atoms, 18 k-points, bands at 6 k-points): 32 s on 32 vCPUs (AMD EPYC).", "r²SCAN+rVV10 single point with independent-particle optics, 2 runs (57 atoms, 40 k-points): 40 s (1 k-point for the optics, 79 empty bands) and 7.8 min (135 empty bands) on 16 vCPUs (AMD EPYC).", "Together these used 2.5 vCPU-hours."]}}